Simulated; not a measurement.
{"fragment": "CHCCHCC", "formula": "C5H2", "covered_by": "I*, 3 in the cell, or 3.3 a nm²", "face": "CoAl(110)", "about": "Part of a network of reactions for the thermal atomic layer deposition of CoAl on itself. The slab was cut from the crystal at rev-vdW-DF2's lattice (a = 2.839 Å), and is 6.2 Å thick, with its lowest 50% of atoms held and Al and Co outermost. It's the face that NiAl and RhAl have lowest in rev-vdW-DF2, and its surface energy is 5% above that of CoAl's own lowest, (210), at the middle of the film's range of chemical potentials. In rev-vdW-DF2's tests of this slab with Cl, CO and an adatom, a finer k-mesh than the energies' moved an energy of adsorption by up to 0.02 eV (0.8%), a wider cell (where the site was the same) by 0.006 eV (0.3%), and more held layers by 0.04 eV (1.9%), where the percentages are of those energies' mean size. The clean slab has no moment in rev-vdW-DF2, but r²SCAN+rVV10 has a magnetic state that is 41 meV an atom lower, which isn't used.", "method": "Plane-wave PAW DFT in our DFT code. rev-vdW-DF2 made the structures and vibrations, from starts that learned potentials proposed, and r²SCAN+rVV10, optB88-vdW and RPBE are single points on those structures. optB88-vdW is close kin to rev-vdW-DF2, so their agreement shows little. RPBE has no dispersion, so it binds large fragments too weakly, to the slab and to each other. A star marks what is adsorbed. Energies are electronic, with no zero-point energy unless they say so. PET-MAD ran with D3 dispersion. The slab is Al32Co32, with its lowest 32 atoms held, in a cell of 0.91 nm² by 22.5 Å, with a dipole correction. Its k-mesh is 2×2 shifted for structures and 3×3 shifted for energies, which are extrapolated from a Gaussian smearing of 0.2 eV. Each energy had a search for lower electronic states. rev-vdW-DF2's also tested for a magnet, and the other methods have spin only where it found one. In a bond or a structure the slab's atoms are marked (s) and the layer's (l), and z is from the slab's highest atom under the layer alone. Atoms count as bonded within 1.22 times the sum of their covalent radii plus 0.1 Å, and hollows of different stacking aren't told apart. Wavenumbers are with the slab held still, so by the reduced mass the stretch of a bond to one of its atoms is too low, by up to about half where that atom is much the lighter. The layer is held still too, so the stretch of a heavy atom's bond to one of its light atoms can be several times too low. The layer's copies are spectators, and whatever the equation names is added to them. Every structure has that same count, which stay whole on the slab but are arranged anew, and its energy is taken against the layer alone, as its own search arranged it, which needn't be the lowest way. What is added can squeeze the spectators into the rest of a small cell, which can cost more than on a wide face at this coverage. Only a metal atom that is added, bare or in a complex, may bond to spectators, and not if one of its ligands is their like. Any other bond to one counts as another species, and so as another step. Whether such a layer would form, or last at a process's temperature, isn't tested here.", "the_layer_alone_in_rev-vdW-DF2": {"copies_by_their_bonds": {"I to 2 Al and 2 Co": 3}}, "known_errors": ["Against 9 binding energies of H, O and small molecules on Ru, Rh and Ir, derived from measurements, the mean absolute error was 0.33 eV (29% of the mean size) in rev-vdW-DF2, 0.49 (43%) in r²SCAN+rVV10, 0.33 (29%) in optB88-vdW and 0.29 (25%) in RPBE. In rev-vdW-DF2, all of them were too strong. RPBE's error is mostly that of NH₃ and two alkanes, which it binds too weakly or not at all. In rev-vdW-DF2, 7 differences between them of over 0.2 eV (0.61 on average) were 25% off, and 100% had the right sign. So rev-vdW-DF2 missed our pass mark (0.2 eV and 25%, with differences under 50% off and 85% right in sign). Trends between faces are barely tested. No measured case had a halogen, a precursor or a large ligand, or was on Mo or a compound.", "That check is of clean faces. Among spectators only two values were checked, water's binding among O on Ru and CO's barrier to burning among O on Rh (with 0.44 of a layer, against the measured 0.5), and the mean absolute error was 0.18 eV (20% of the mean size) in rev-vdW-DF2, 0.33 (37%) in r²SCAN+rVV10, 0.18 (21%) in optB88-vdW and 0.27 (30%) in RPBE. These are too few for a pass.", "A lower arrangement may exist. A fragment that is no step's reactant has seldom had such a start.", "Of 161 random states and tops on covered faces, a search twice as long from another seed found one lower by over 0.1 eV for 29 (18%), by 1.12 eV at most, and only a higher one for 25. It found one for 1 of the 2 that had none.", "In 14 random cases with no spin in the narrower cells, VASP's r²SCAN+rVV10 gave the saddles' heights over their two ends within 0.008 eV of this program's on average (1.0% of their mean size), and 0.04 eV at worst."], "search": "The learned potential PET-MAD relaxed 72 starts, and then 32 changes to the lowest. Some were set aside, as it bonded to a spectator (3 starts); it broke up (1 start). Another learned potential relaxed the lowest again. DFT relaxed 5 of the proposed structures.", "reaction": "5 CH4(g) → CHCCHCC* + 9 H2(g)", "its_energy_eV": {"covered": {"rev-vdW-DF2": 6.8, "r²SCAN+rVV10": 7.36, "optB88-vdW": 6.88, "RPBE": 8.6, "range": "1.80 eV, 24% of their mean size (0.56 eV without RPBE)", "signs": "agree"}, "clean": {"rev-vdW-DF2": 5.97, "r²SCAN+rVV10": 6.44, "optB88-vdW": 6.1, "RPBE": 7.58}}, "rise_from_the_clean_face_eV": {"rev-vdW-DF2": 0.83, "r²SCAN+rVV10": 0.93, "optB88-vdW": 0.79, "RPBE": 1.02, "range": "0.23 eV, 26% of their mean size (0.14 eV without RPBE)", "signs": "agree"}, "in_rev-vdW-DF2": {"bonded": "C to 1 Al and 2 Co (×2); C to 1 Al and 1 Co (×2); C to 1 Al", "bonded_on_the_clean_face": "C to 1 Al and 2 Co (×2); C to 1 Al and 1 Co (×2); C to 1 Al", "bonds_to_the_slab_Å": {"C1–Co(s)": [1.84, 2.08], "C1–Al(s)": [2.14], "C2–Co(s)": [2.11], "C2–Al(s)": [2.25], "C3–Al(s)": [2.55], "C5–Co(s)": [1.9], "C5–Al(s)": [2.21], "C6–Co(s)": [1.99, 2.05], "C6–Al(s)": [2.21]}, "own_bonds_Å": {"C1–C2": 1.31, "C2–C3": 1.44, "C3–H4": 1.1, "C3–C5": 1.38, "C5–C6": 1.4, "C6–H7": 1.1}, "bader_charge_e": -2.08, "bader_charges_e": {"C1": -0.57, "C2": -0.53, "C3": 0.01, "H4": 0.07, "C5": -0.52, "C6": -0.6, "H7": 0.06}, "work_function_eV": {"the_layer_alone": 4.6, "with_it": 4.52}, "wavenumbers_cm-1": "179 235 293 309 330 370 400 437 483 529 596 710 772 923 1011 1045 1228 1525 1689 2936 3030", "to_the_nearest_spectators_Å": ["C6–I(l) 3.23", "C2–I(l) 3.79", "H7–I(l) 3.83"], "structure_Å": "C1 0.00 0.00 1.21; C2 -0.13 -1.25 1.59; C3 0.20 -2.50 2.22; H4 -0.23 -2.77 3.19; C5 0.97 -3.37 1.47; C6 1.62 -4.61 1.40; H7 2.18 -5.02 2.25; Al(s) 1.31 -1.04 -0.13; Co(s) -1.31 -0.92 -0.13; Co(s) 0.28 1.25 -0.10; Al(s) -0.58 -3.24 -0.09; Co(s) 1.94 -3.41 -0.16; Al(s) 2.90 -5.68 -0.04; Co(s) 0.41 -5.58 0.07; I(l) -0.60 -6.83 2.14; I(l) 3.54 -0.71 2.39; I(l) 5.95 -4.35 2.09"}, "run_times": ["a search for a fragment's layers with the learned potential PET-MAD (74 atoms): 1,195 s on 16 vCPUs (AMD EPYC).", "anneals by molecular dynamics, and relaxations with a learned potential, and not DFT (67 atoms): 94 s on one shared H100.", "relaxations with a learned potential, and not DFT, 2 runs (67 to 74 atoms): 1 to 4 s each on one shared H100.", "rev-vdW-DF2 relaxation of a slab in our DFT code, 9 runs (67 to 74 atoms): 42 to 180 s each on 16 vCPUs (AMD EPYC, Intel Xeon).", "rev-vdW-DF2 single point on a slab in our DFT code, with a search for lower electronic states, 3 runs (67 to 74 atoms): 28 to 699 s each on 16 vCPUs (AMD EPYC, Intel Xeon).", "a search for a fragment's poses with the learned potential PET-MAD (71 atoms): 473 s on 16 vCPUs (AMD EPYC).", "a search for a fragment's poses among spectators with the learned potential PET-MAD (74 atoms): 382 s on 16 vCPUs (Intel Xeon).", "r²SCAN+rVV10 single point on a slab in our DFT code, with a search for lower electronic states, 2 runs (67 to 74 atoms): 112 to 120 s each on 16 vCPUs (AMD EPYC, Intel Xeon).", "optB88-vdW single point on a slab in our DFT code, with a search for lower electronic states, 2 runs (67 to 74 atoms): 41 to 50 s each on 16 vCPUs (AMD EPYC, Intel Xeon).", "RPBE single point on a slab in our DFT code, with a search for lower electronic states, 2 runs (67 to 74 atoms): 31 to 42 s each on 16 vCPUs (AMD EPYC).", "rev-vdW-DF2 force constants of an adsorbate by finite differences in our DFT code, 2 runs (74 atoms): 288 to 328 s each on 16 vCPUs (AMD EPYC, Intel Xeon)."]}